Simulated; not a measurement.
{"title": "H• breaking the last Si–Si back bond of (*Si)SiH₂F, on Si(111), with one H on each top Si atom", "sort": "a radical's attack on the last back bond", "process": "chemical etching, by neutral molecules or atoms in a vacuum, with no ions, light or solvent", "equation": "(*Si)SiH₂F + H(g) → *Si• + SiH₃F(g)", "notation": "A star marks an atom that is bound to the rest of the solid, a dot a dangling bond, and (g) one molecule or atom in the gas.", "surface": "Si(111), with one H on each top Si atom. In place of one H, a further Si atom with H, H and F was bound to the surface.", "molecules": ["H, hydrogen atom"], "series": [{"series": "A radical breaks one of a surface atom's bonds (the etchant: H; the surface: Si(111), with one H on each top Si atom; the site: 1; the bond: to *Si (a back bond); the atom's bonds to the solid: 1; the atom that the radical attacks: the reacting one; the added atom: Si)", "what_changes": "the atom's end groups", "here": "H₂F"}], "method": {"slab": "The slab was cut from the bulk crystal, with 3 bilayers and an H-capped back. The lowest bilayer and its H are held. For this record DFT relaxed all but the 27 held atoms of the slab's 75 (Si₅₅H₁₉F), in a periodic cell of 11.53 by 11.53 Å at 120° (1.15 nm²) that is 27.5 Å high. The cell's sides and the held atoms' places were set beforehand, with our DFT code, another plane-wave PAW code.", "dft": "Plane-wave PAW DFT in VASP 6.6.1, with a cutoff of 500 eV, a 2×2 mesh of k-points shifted from Γ by 0.5 and 0.5 of a step, Gaussian smearing of 0.01 eV and a dipole correction. Each gas is one molecule in a box, at the same cutoff. The PAW datasets are VASP's F_GW_new, H_GW and Si, whose projectors are applied in real space on slabs. Structures were converged on r²SCAN+rVV10's own forces, to 0.03 eV/Å unless a doubt says otherwise, by our optimiser, in which a learned potential only chooses the next point. Each energy is then a single point from a fresh start, with its total moment held at a whole number. Where a closed shell on a slab had orbitals that polarise easily, or a narrow gap, a start with opposed moments was tried too, and a triplet if that won, if the gap was narrow or, in r²SCAN+rVV10, if one atom had filled and empty levels close together. A molecule with a small gap was tried at other total moments. Other methods began from r²SCAN+rVV10's moments, and on a slab kept an open shell's total. The lowest state is given, and that search can miss a lower one. The values in HSE06-D3(BJ), rev-vdW-DF2 and RPBE are such single points on r²SCAN+rVV10's structures, and not those methods' own minima or saddles. RPBE has no dispersion term, so can put a state that dispersion binds, as it does a large adsorbed molecule, far too high. Short launches in RPBE start each run, seed its spins, and print the charges of r²SCAN+rVV10's orbitals, which they then hold still. Their energies and forces, of which VASP can warn, aren't used. HSE06's exact exchange is on VASP's coarser grid (PRECFOCK = Fast), which by an estimate puts about 1% of such cases off by 0.02 to 0.05 eV, or over 10% of a small value.", "search": "Paths were searched with the potential PET-MAD (PET-MAD-S 1.6, learned from r²SCAN without spin), with D3(BJ) added. From 1 choice of reacting atoms it relaxed 96 poses with the bonds half made, tried to climb from 3 of them to saddles, and drove the bonds from 10 other starts, and found 11 paths, repeats included. 3 of the lowest paths were then tried in DFT. The record gives one that runs downhill from the gas if there is one, and otherwise the lowest, preferring those without side reactions. A lower path, or another reaction altogether, may exist. Any barrier between the gas and the path's start wasn't searched for in DFT. Beside those counts, a second search from 22 new starts, with another learned potential, offered DFT one further path. Paths that begin after some other reaction were refused. The lowest product was also sought by a second search, from new starts.", "clusters": "A value “on a cluster” is the slab's in HSE06-D3(BJ), plus the named method's less HSE06-D3(BJ)'s on H12FSi5, which is cut from each structure around the reacting atoms, with H on its 9 cut bonds. A gas is its own cluster. Those runs are PySCF's, all-electron and scalar-relativistic (X2C), with density fitting and no counterpoise correction. The functionals are in x2c-TZVPPall with added diffuse functions, and the VV10 and rVV10 terms are evaluated on densities that were converged without them. CCSD(T) is on restricted Hartree–Fock orbitals in x2c-TZVPPall, with a frozen core, and without the empty natural orbitals that MP2 and HSE06 hardly fill. MP2 adds those orbitals and the step to x2c-QZVPPall with diffuse functions, without extrapolating. Whatever the cluster leaves out, such as most of a molecule's binding by dispersion, stays the hybrid's. As a test of the cut, the change from r²SCAN+rVV10 to HSE06-D3(BJ) in the reaction energy differs by 0.02 eV between cluster and slab, or 2% of that value. In six steps of deposition, ωB97M-V's values on a cluster lay a mean 0.07 eV (6%) from its values on the whole slab in our DFT code, mostly binding more, and 0.19 eV (25%) for one adsorption.", "zero_point_terms": "They are harmonic, from the vibrations of 9 atoms at and around the reacting bonds, with all the others held. DFT's are from central differences of 0.03 Å, which soften the turning of an X–H, so that a free H₂'s or HF's reads up to about 200i cm⁻¹. "}, "known_errors": ["For five abstractions of H from silanes and germane by H or Br atoms in the gas, whose measured activation energies are 0.03 to 0.22 eV, r²SCAN+rVV10 and HSE06-D3(BJ) gave no barrier, and CCSD(T) on r²SCAN+rVV10's paths was 67% too low, so all missed our mark. The highest step of one atom's removal didn't predict the measured activation energies of eight whole etches of Si and SiO₂, and missed our mark. Three of those, all by halogens or their atoms, had a stage for which no path to a stable product was found, and the other five were off by 0.8 eV on average (about 80%). These checks, and any counts of repeated searches, are from calculations in our DFT code, another code. The quickest 26 of 28 steps that were searched afresh in both codes had the same sort of outcome, though in one a search found only a part of the path. Their r²SCAN+rVV10 barriers and other energies differed by a mean 0.018 eV (under 2%), and by at most 0.05 eV but for two reaction energies (0.13 and 0.28 eV), whose searches probably found different products. The other 2 weren't compared.", "In a random 44 steps with a whole barrier, a harder search from another seed moved that by a mean 0.04 eV (3%), and lowered no highest saddle by over 0.05 eV, but in two it found only a barrier 0.3 or 0.5 eV (5 or 48%) higher. Of eight with a partial or stray path, it lowered one by 1.05 eV (75% of those barriers' mean). Of 11 with no barrier, it gave a saddle in one. ", "Energies are electronic ones, extrapolated to no smearing, with no zero-point, thermal or entropy terms and no spin–orbit coupling. They hold for this slab and coverage, and the slab's size wasn't varied for this case."], "doubts": ["Semilocal DFT spreads an unpaired electron too widely, which usually lowers a radical's barriers, and can remove them."], "reacting_bonds": {"mechanism_searched": "The radical binds to the reacting Si atom, and the bond parts. An attack on the bond's other atom is another step.", "site_and_mechanism": "directly", "bonds_to_form": ["Si72–H76"], "bonds_to_break": ["Si72–Si46"]}, "outcome": "No barrier was found along this path. DFT followed it downhill to the reacted state. It starts 0.04 eV below the reactants apart, with the gas's nearest atom 2.9 Å from one of the surface's. That took a rough scan of the bonds' lengths out of a shallow minimum, which rose by no more than 0.01 eV. The step's largest rise is from the path's end to the products apart.", "values": [{"quantity": "barrier from the path's start to its end", "definition": "No saddle was found, in r²SCAN+rVV10. The other methods didn't test that.", "eV": {"r²SCAN+rVV10": 0.0}}, {"quantity": "largest rise", "definition": "Each method's own largest rise from one state to a later one, between the reactants and the products, among the states that it calculated. In r²SCAN+rVV10 it's from the path's end to the products apart.", "eV": {"r²SCAN+rVV10": 0.21, "CCSD(T) on a cluster": 0.22, "HSE06-D3(BJ)": 0.3, "rev-vdW-DF2": 0.23, "RPBE": 0.02, "ωB97M-V on a cluster": 0.25}, "agreement": "The slab's 3 methods with dispersion span 0.09 eV, or 43% of r²SCAN+rVV10's value.", "zero_point_term_to_add_eV": {"r²SCAN+rVV10": -0.01}}, {"quantity": "adsorption energy", "definition": "The energy of the path's start less that of the reactants apart. It's negative where the gas binds, before it reacts. Only places near the reacting sites were searched.", "eV": {"r²SCAN+rVV10": -0.04, "CCSD(T) on a cluster": 0.0, "HSE06-D3(BJ)": -0.02, "rev-vdW-DF2": -0.04, "RPBE": 0.02, "ωB97M-V on a cluster": 0.02}, "agreement": "The slab's 3 methods with dispersion agree on the sign, and span 0.02 eV.", "zero_point_term_to_add_eV": {"r²SCAN+rVV10": 0.01}}, {"quantity": "reaction energy", "definition": "The energy of the products apart less that of the reactants apart. It's negative where the step releases energy. The surface after was relaxed from this path's end, and may not be in its lowest form.", "eV": {"r²SCAN+rVV10": -1.02, "CCSD(T) on a cluster": -1.01, "HSE06-D3(BJ)": -0.85, "rev-vdW-DF2": -1.06, "RPBE": -1.33, "ωB97M-V on a cluster": -0.98}, "agreement": "The slab's 3 methods with dispersion agree on the sign, and span 0.21 eV, or 21% of r²SCAN+rVV10's value. RPBE, without dispersion, has the same sign as r²SCAN+rVV10.", "zero_point_term_to_add_eV": {"r²SCAN+rVV10": 0.18}}, {"quantity": "reaction energy before anything leaves", "definition": "The energy of the path's end less that of the reactants apart.", "eV": {"r²SCAN+rVV10": -1.23, "CCSD(T) on a cluster": -1.24, "HSE06-D3(BJ)": -1.15, "rev-vdW-DF2": -1.29, "RPBE": -1.24, "ωB97M-V on a cluster": -1.23}, "agreement": "The slab's 3 methods with dispersion agree on the sign, and span 0.14 eV, or 11% of r²SCAN+rVV10's value. RPBE, without dispersion, has the same sign as r²SCAN+rVV10.", "zero_point_term_to_add_eV": {"r²SCAN+rVV10": 0.19}}, {"quantity": "desorption energy of what leaves", "definition": "The energy of the products apart less that of the path's end. It includes the surface's relaxation afterwards, and no barrier to it was searched for.", "eV": {"r²SCAN+rVV10": 0.21, "CCSD(T) on a cluster": 0.22, "HSE06-D3(BJ)": 0.3, "rev-vdW-DF2": 0.23, "RPBE": -0.1, "ωB97M-V on a cluster": 0.25}, "agreement": "The slab's 3 methods with dispersion agree on the sign, and span 0.09 eV, or 43% of r²SCAN+rVV10's value. RPBE, without dispersion, has the opposite sign to r²SCAN+rVV10.", "zero_point_term_to_add_eV": {"r²SCAN+rVV10": -0.01}}], "notes": ["A separate search over sites and conformers found no product of this equation alone that lies more than 0.05 eV below this path's."], "states": {"about": "All of these are r²SCAN+rVV10's, unless a key names another method. An atom's number is its place in the cell, and a bonded neighbour is any atom within about 1.3 times the sum of the covalent radii, which at a saddle can be a mere contact. Energies count from the surface before the step, with any arriving gas far away. Stiff vibrations are the harmonic ones above 1300 cm⁻¹, of the atoms around the reacting bonds alone. An atom's moment is that within its Voronoi cell. A slab's gap and edges are those of the whole thin slab at its k-points, surface states and underside included, so they aren't the material's own. Those points omit Γ, so they can overstate even the slab's gap, and serve only to compare states. Where a molecule has no bound empty level, its LUMO is a state of its box. The dipole is the whole cell's, and is positive where its positive end is on top. Bader's charges are left out where their basins were doubtful, and on a slab with covalent bonds between like atoms, where their signs can mislead. Hirshfeld's are on another scale, and are usually several times smaller. ", "in_order": [{"state": "the surface before the step", "is": "a minimum", "lengths_Å": {"Si72–Si46": 2.34}, "stiff_vibrations_per_cm": [2203, 2214], "bonded_neighbours_Å": {"Si46": "Si72 2.34, Si43 2.35, Si37 2.35, Si45 2.35", "Si72": "H74 1.48, H73 1.48, F75 1.61, Si46 2.34"}, "hirshfeld_charges_e": {"Si46": -0.01, "Si72": 0.32}, "gap_eV": {"r²SCAN+rVV10": 1.43, "HSE06-D3(BJ)": 1.85}, "band_edges_from_the_vacuum_eV": {"r²SCAN+rVV10": {"highest_filled": -5.18, "lowest_empty": -3.75}, "HSE06-D3(BJ)": {"highest_filled": -5.43, "lowest_empty": -3.57}}, "dipole_e_Å": -0.07}, {"state": "the arriving gas", "is": "an atom of H", "bonded_neighbours_Å": {"H76": "none"}, "hirshfeld_charges_e": {"H76": 0.0}, "moments_muB": {"molecule": 1.0, "H76": 1.0}}, {"state": "the path's start", "is": "a minimum", "energy_eV": -0.04, "lengths_Å": {"Si72–H76": 3.16, "Si72–Si46": 2.34}, "stiff_vibrations_per_cm": [2201, 2211], "bonded_neighbours_Å": {"Si46": "Si72 2.34, Si43 2.35, Si45 2.35, Si37 2.35", "Si72": "H73 1.48, H74 1.48, F75 1.61, Si46 2.34", "H76": "none"}, "hirshfeld_charges_e": {"Si46": -0.01, "Si72": 0.31, "H76": 0.02}, "moments_muB": {"cell": 1.0, "H76": 0.97}, "gap_eV": {"r²SCAN+rVV10": 1.43, "HSE06-D3(BJ)": 1.85}, "dipole_e_Å": -0.07}, {"state": "the path's end", "is": "a minimum", "energy_eV": -1.23, "lengths_Å": {"Si72–H76": 1.48, "Si72–Si46": 3.55}, "stiff_vibrations_per_cm": [2235, 2242, 2243], "bonded_neighbours_Å": {"Si46": "Si37 2.32, Si45 2.32, Si43 2.32", "Si72": "H73 1.48, H74 1.48, H76 1.48, F75 1.60", "H76": "Si72 1.48"}, "hirshfeld_charges_e": {"Si46": 0.03, "Si72": 0.39, "H76": -0.08}, "moments_muB": {"cell": 1.0, "Si46": 0.6}, "gap_eV": {"r²SCAN+rVV10": 1.11, "HSE06-D3(BJ)": 1.5}, "dipole_e_Å": 0.07}, {"state": "the surface after the step", "is": "a minimum", "bonded_neighbours_Å": {"Si46": "Si37 2.33, Si45 2.33, Si43 2.33"}, "hirshfeld_charges_e": {"Si46": 0.02}, "moments_muB": {"cell": 1.0, "Si46": 0.67}, "gap_eV": {"r²SCAN+rVV10": 1.1, "HSE06-D3(BJ)": 1.5}, "band_edges_from_the_vacuum_eV": {"r²SCAN+rVV10": {"highest_filled": -5.06, "lowest_empty": -3.96}, "HSE06-D3(BJ)": {"highest_filled": -5.3, "lowest_empty": -3.8}}, "dipole_e_Å": -0.01}, {"state": "the leaving gas", "is": "a molecule of SiH₃F", "lengths_Å": {"Si72–H76": 1.48}, "stiff_vibrations_per_cm": [2243, 2251, 2251], "bonded_neighbours_Å": {"Si72": "H76 1.48, H73 1.48, H74 1.48, F75 1.60", "H76": "Si72 1.48"}, "hirshfeld_charges_e": {"Si72": 0.43, "H76": -0.07}, "homo_lumo_gap_eV": {"r²SCAN+rVV10": 8.0, "HSE06-D3(BJ)": 8.6}}]}, "structures": {"about": "Positions in Å of the reacting groups and the atoms that hold them, with the vacuum along +z. The minima and saddles are r²SCAN+rVV10's. The slab is periodic in its plane, so two bonded atoms may be printed a cell apart.", "the path's start": "Si37 5.77 5.55 13.76; Si43 1.92 5.55 13.76; Si45 3.85 2.21 13.76; Si46 3.84 4.44 14.52; Si72 3.87 4.41 16.86; H73 3.91 5.77 17.43; H74 2.71 3.67 17.41; F75 5.21 3.64 17.33; H76 3.81 4.46 20.02", "the path's end": "Si37 5.78 5.55 13.77; Si43 1.91 5.55 13.76; Si45 3.85 2.21 13.77; Si46 3.84 4.44 14.42; Si72 3.84 4.38 17.97; H73 3.87 5.79 17.52; H74 2.64 3.69 17.45; F75 5.15 3.63 17.43; H76 3.89 4.31 19.45"}, "run_times": ["relaxations with the learned potential PET-MAD and D3(BJ) (75 atoms): 56 s on 8 vCPUs (AMD EPYC).", "search for the step's paths with the learned potential PET-MAD and D3(BJ) (76 atoms): 912 s on 16 vCPUs (AMD EPYC).", "starts for a second search with the learned potential PET-MAD and D3(BJ) (76 atoms): 101 s on 8 vCPUs (AMD EPYC).", "searches for saddles and their ends with a learned potential, and not DFT (76 atoms): 32 s on one shared H100.", "single points on a second search's paths with the learned potential PET-MAD and D3(BJ) (76 atoms): 49 s on 4 vCPUs (AMD EPYC).", "search for the lowest product with the learned potential PET-MAD and D3(BJ) (76 atoms): 99 s on 16 vCPUs (AMD EPYC).", "first guesses at the step's saddles with the learned potential PET-MAD and D3(BJ) (76 atoms): 90 s on 16 vCPUs (AMD EPYC).", "relaxations with a learned potential, and not DFT (71 atoms): 3 s on one shared H100.", "checks of the proposed structures with the learned potential PET-MAD and D3(BJ) (76 atoms): 34 s on 8 vCPUs (Intel Xeon).", "single points of a molecule or a capped cluster in HSE06-D3(BJ), ωB97M-V, r²SCAN+rVV10, in a triple-zeta basis, in PySCF, 6 runs (1 to 18 atoms): 7 to 243 s each on 8 vCPUs (AMD EPYC, Intel Xeon).", "CCSD(T) of a molecule or a capped cluster in a triple-zeta basis, with MP2 in a quadruple-zeta one, in PySCF, 3 runs (1 to 17 atoms): 4 to 295 s each on 8 vCPUs (AMD EPYC).", "CCSD(T) of a molecule or a capped cluster in a triple-zeta basis, with MP2 in a quadruple-zeta one, in PySCF, 3 runs (13 to 18 atoms): 137 to 1,024 s each on 16 vCPUs (AMD EPYC, Intel Xeon)."]}